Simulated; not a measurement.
{"formula": "Gd2Te3", "space_group": "Pnma", "property": "band gap and magnetic moments under pressure", "method": {"name": "r²SCAN+rVV10, from cells of slightly less and more volume with the shape and atoms relaxed, at 0 K", "program": "dft", "known_error": "In our tests of r²SCAN on nine mostly stiff crystals without moments, the gap's dE/d ln V was on average 1.0 eV from the measured one and its dE/dP 7 meV per GPa, though a soft crystal's error per GPa can be many times that, and those tests say nothing of a magnet's slopes."}, "notes": ["The remaining notes are on the crystal's structure and ground state.", "The ground state's band edges weren't searched for again with spin–orbit coupling, so its gap with that may be too wide. The ground state's two gaps alone don't show whether spin–orbit coupling has inverted the bands.", "With spin–orbit coupling a gap in r²SCAN+rVV10 is usually too narrow, unless the bands are inverted, so it needn't be nearer the real one than the gap without.", "r²SCAN+rVV10 can choose the wrong magnetic order, or give one to a crystal that really has none."], "caution": "Some of these results are doubtful; see the notes after them.", "structure": {"cell": {"a": 12.03, "b": 4.312, "c": 11.856}, "sites": [["Gd", "4c", 0.0167, 0.25, 0.1877], ["Gd", "4c", 0.1954, 0.25, 0.4987], ["Te", "4c", 0.1184, 0.25, 0.9434], ["Te", "4c", 0.276, 0.25, 0.1961], ["Te", "4c", 0.4564, 0.25, 0.8758]], "relaxed_in": "r²SCAN+rVV10", "starting_structure": "a calculated one from the Materials Project"}, "values": {"gap_slope_with_pressure_meV_per_GPa": -56.0, "gap_slope_with_log_volume_eV": 3.1, "least_direct_gap_slope_with_log_volume_eV": 3.1, "log_moment_slope_with_log_volume": 0.01, "hydrostatic_bulk_modulus_GPa": 55.5}, "ground_state": {"method": "r²SCAN+rVV10", "program": "dft", "energy_above_hull_meV_per_atom": 0, "band_gap_eV": 0.27, "band_gap_with_spin_orbit_eV": 0.12, "magnetic_order": "antiferromagnetic", "kind_of_order_is_decided_in_this_method": false}, "notes_on_the_results": {"notes": ["With 1% less and more volume (steps of 0.01 in ln V), and the shape and atoms relaxed, in the same magnetic order, the pressure changes by +0.57 and −0.54 GPa, which is a bulk modulus of 55.5 GPa. Each 1% of volume changes a by 0.25%, b by 0.30% and c by 0.45%.", "The r²SCAN+rVV10 gap changes by −31 meV when squeezed and by +31 meV when stretched, so dE/d ln V is 3.10 eV and dE/dP is −56.0 meV per GPa.", "The gap stays direct, so the least direct gap has nearly the same slope.", "The integral of the spin density's size, which is 2.91 μB per atom, changes by −0.01% when squeezed and by +0.01% when stretched, so d ln m/d ln V is 0.01.", "Spin–orbit coupling more than halves the gap in r²SCAN+rVV10, so these values, which leave it out, may be far off.", "The remaining notes are on the crystal's structure and ground state.", "The magnetic order is undecided, since the lowest states are too close to rank with confidence.", "The gap depends on the order: in r²SCAN+rVV10 and on the same k-points, another state, with a net moment of 3.5 μB per formula unit, has a gap that is 0.08 eV narrower.", "In r²SCAN+rVV10, a gap as narrow as this crystal's is often half the real one, or less."]}, "run_times": {"this_property": ["r²SCAN+rVV10 relaxation in a fixed cell, 6 runs (20 atoms, 84 k-points, spin-polarised): from 84 s (1 step) to 5.9 min (4 steps) on 16 vCPUs (Intel Xeon), summing to 20 min.", "r²SCAN+rVV10 single point with band energies, 3 runs (20 atoms, 84 k-points, bands at 77 k-points, spin-polarised): 2.5 to 3.4 min each on 16 vCPUs (Intel Xeon), summing to 8.4 min.", "Together these used 7.7 vCPU-hours."]}}